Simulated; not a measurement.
{"formula": "AlH7B2P2O13", "space_group": "C2/c", "property": "relaxed structure and formation energy", "method": {"name": "r²SCAN", "program": "dft", "known_error": "On oxides and halides in our tests, it missed measured formation enthalpies by 0.07 eV per atom and volumes by 1% on average. Its competing phases and elements may have used any of our builds. Put on one zero, their energies agreed within 0.13 meV per atom in nine of ten, but about one magnetic run in fifty ended in another state."}, "notes": ["The hull is built from a list of measured and predicted phases of these elements, in the same method. Most of those were relaxed by a learned potential and then loosely by DFT, which in a few left the potential's cell as it was.", "The formation energy leaves out zero-point energy, which matters with so much hydrogen.", "A label such as H1 counts that element's sites, in the structure's order.", "The gap in r²SCAN is typically 20 to 30% too narrow, by our tests."], "caution": "Some of these results are doubtful; see the notes after them.", "values": {"formation_energy_eV_per_atom": -1.983, "energy_above_hull_meV_per_atom": 7, "cohesive_energy_eV_per_atom": 5.02, "band_gap_eV": 6.37, "gap_is_direct": false, "least_direct_gap_eV": 6.58, "density_g_per_cm3": 2.48, "volume_Å3_per_atom": 8.72, "magnetic_order": "none", "dimensions_of_bonding": 3, "is_polar": false, "nearest_neighbours_Å": {"H–O": 0.96, "B–O": 1.45, "P–O": 1.51, "Al–O": 1.85}, "neighbours": {"Al": "6 O (2 at 1.85, 2 at 1.91 and 2 at 1.92 Å) [AlO₆ octahedron]", "H1": "2 O at 1.21 Å (168° apart)", "H2": "1 O at 0.96 Å, facing 1 O at 2.28 Å (O–H···O 123°)", "H3": "1 O at 0.98 Å, facing 1 O at 1.91 Å (O–H···O 136°)", "H4": "1 O at 0.99 Å, facing 1 O at 1.74 Å (O–H···O 174°)", "B": "4 O at 1.45 to 1.49 Å", "P": "4 O at 1.51 to 1.56 Å", "O1": "2 H at 0.96 Å (108° apart)", "O2": "2 H at 0.98 and 1.21 Å (99° apart) and 1 B at 1.49 Å", "O3 and O4": "1 B at 1.45 to 1.47 Å and 1 P at 1.55 to 1.56 Å (B–O–P 129 to 132°)", "O5 and O7": "1 P at 1.51 to 1.52 Å and 1 Al at 1.85 to 1.92 Å (P–O–Al 133 to 136°)", "O6": "1 H at 0.99 Å, 1 B at 1.46 Å and 1 Al at 1.91 Å (B–O–Al 135°)"}, "lowest_mixture_of_other_formulas": [{"formula": "AlPO4·2H2O", "space_group": "P2_1/c", "share_of_atoms": 0.48, "formation_energy_eV_per_atom": -1.968, "structure_is_from": "the Materials Project"}, {"formula": "H3BO3", "space_group": "P3_2", "share_of_atoms": 0.28, "formation_energy_eV_per_atom": -1.61, "structure_is_from": "the Materials Project"}, {"formula": "BPO4", "space_group": "I-4", "share_of_atoms": 0.24, "formation_energy_eV_per_atom": -2.48, "structure_is_from": "the Materials Project"}], "energy_above_that_mixture_meV_per_atom": 7}, "structure": {"cell": {"a": 19.118, "b": 6.637, "c": 6.894, "beta": 94.84}, "sites": [["Al", "4c", 0.25, 0.25, 0], ["H", "4e", 0, 0.1854, 0.25], ["H", "8f", 0.0194, 0.2836, 0.8538], ["H", "8f", 0.0539, -0.0188, 0.6575], ["H", "8f", 0.183, 0.0263, 0.2012], ["B", "8f", 0.1179, 0.2649, 0.2351], ["P", "8f", 0.1643, 0.3706, 0.6065], ["O", "4e", 0, 0.8022, 0.25], ["O", "8f", 0.051, 0.1659, 0.1592], ["O", "8f", 0.1106, 0.4742, 0.1768], ["O", "8f", 0.1227, 0.2419, 0.4486], ["O", "8f", 0.1868, 0.2253, 0.7705], ["O", "8f", 0.1766, 0.1657, 0.1531], ["O", "8f", 0.2243, 0.4828, 0.5255]], "relaxed_in": "r²SCAN", "before_relaxation": {"source": "a calculated one from the Open Quantum Materials Database", "space_group": "C2/c", "cell": {"a": 18.082, "b": 6.623, "c": 6.812, "beta": 97.1}, "sites": [["Al", "4c", 0.25, 0.25, 0], ["H", "4e", 0, 0.1276, 0.25], ["H", "8f", 0.0224, 0.3312, 0.8559], ["H", "8f", 0.0587, 0.0289, 0.6477], ["H", "8f", 0.21, 0.0894, 0.2848], ["B", "8f", 0.1129, 0.2449, 0.2217], ["P", "8f", 0.1545, 0.3818, 0.6061], ["O", "4e", 0, 0.7568, 0.25], ["O", "8f", 0.0492, 0.1183, 0.146], ["O", "8f", 0.0971, 0.4458, 0.1336], ["O", "8f", 0.1147, 0.2474, 0.4401], ["O", "8f", 0.1714, 0.2509, 0.7891], ["O", "8f", 0.1821, 0.1634, 0.1697], ["O", "8f", 0.2268, 0.4764, 0.5474]]}}, "notes_on_the_results": {"notes": ["DFT reaches this structure both by itself and after a learned potential has taken the relaxation's first steps. No distortion of lower symmetry was looked for, except any that an order of spins or orbitals brings, so the crystal may be unstable against one.", "The crystal's relaxation moved far from the starting structure.", "Through its 6 O, Al shares corners with 2 B and 4 P. Through its 4 O, B shares corners with 1 Al and 2 P. Through its 4 O, P shares corners with 2 Al and 2 B.", "The formation energy is relative to fcc Al, H₂ molecules, α-rhombohedral B, black P (measured enthalpies usually start from red P or else from white P, which lies higher) and O₂ molecules.", "Another structure of this formula, in space group C2/c too but with its atoms arranged differently, lies 150 meV per atom above the crystal.", "No moments survive from a start with parallel spins.", "The band gap is indirect, from the zone-boundary point k = (0, 0, 0.5) to Γ. The least direct gap lies at Γ. Here k is in the reciprocal axes of the conventional cell."]}, "run_times": {"relaxation_and_ground_state": ["The learned potential PET-MAD, first guess at the structure, which DFT may not use (50 atoms): 52 s on 4 vCPUs (AMD EPYC).", "r²SCAN single point, 2 runs (50 atoms, spin-polarised): 16 s (30 k-points) and 27 s (24 k-points) on 16 vCPUs (Intel Xeon).", "r²SCAN relaxation, 4 runs (50 atoms): from 3 s (15 k-points, 3 steps) to 26 s (100 k-points, 2 steps) on 16 vCPUs, summing to 76 s.", "r²SCAN single point with band energies, 2 runs (50 atoms, 24 k-points): 11 s (bands at 28 k-points) and 13 s (bands at 40 k-points) on 16 vCPUs (Intel Xeon).", "Together these used 42 vCPU-minutes."]}}